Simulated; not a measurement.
{"formula": "CaIrF6", "space_group": "Fm-3m", "property": "relaxed structure and formation energy", "method": {"name": "r²SCAN", "program": "Our DFT code, and our DFT code for spin–orbit coupling, in r²SCAN's locally collinear form", "known_error": "On oxides and halides in our tests, it missed measured formation enthalpies by 0.07 eV per atom and volumes by 1% on average. Its competing phases and elements may have used one too. Put on one zero, their energies agreed within 0.13 meV per atom in nine of ten, but about one magnetic run in fifty ended in another state."}, "notes": ["A learned potential took the relaxation's first steps, and DFT finished it. No distortion of lower symmetry was looked for, except any that an order of spins or orbitals brings, so the crystal may be unstable against one.", "The values with spin–orbit coupling rest on a further run, with no atom moved and the spins started along c. All the others leave it out. In our tests on six compounds, our DFT code and VASP differed by 0.01 eV per atom on average in the coupling's effect on the formation energy.", "The hull is built from a list of measured and predicted phases of these elements, in the same method. Most of those were relaxed by a learned potential and then loosely by DFT, which in a few left the potential's cell as it was.", "In our tests the cohesive energies of 22 transition metals missed by 0.4 eV per atom on average, and a compound carries its elements' errors in proportion.", "The formation energy is relative to fcc Ca, fcc Ir and F₂ molecules.", "r²SCAN can choose the wrong magnetic order, or give one to a crystal that really has none."], "caution": "Some of these results are doubtful; see the notes after them.", "values": {"formation_energy_eV_per_atom": -2.629, "energy_above_hull_meV_per_atom": 14, "cohesive_energy_eV_per_atom": 4.44, "band_gap_eV": 0.36, "gap_is_direct": true, "least_direct_gap_eV": 0.36, "density_g_per_cm3": 3.94, "volume_Å3_per_atom": 18.23, "magnetic_order": "ferromagnetic", "kind_of_order_is_decided_in_this_method": false, "net_moment_μB_per_formula_unit": 1.0, "formation_energy_with_spin_orbit_eV_per_atom": -2.672, "band_gap_with_spin_orbit_eV": 0.58, "dimensions_of_bonding": 3, "is_polar": false, "nearest_neighbours_Å": {"Ir–F": 1.94, "Ca–F": 2.24}, "neighbours": {"Ca": "6 F at 2.24 Å [CaF₆ octahedron]", "Ir": "6 F at 1.94 Å [IrF₆ octahedron]", "F": "1 Ir at 1.94 Å and 1 Ca at 2.24 Å"}, "lowest_mixture_of_other_formulas": [{"formula": "CaF2", "space_group": "Fm-3m", "share_of_atoms": 0.375, "formation_energy_eV_per_atom": -4.245, "structure_is_from": "the Materials Project"}, {"formula": "IrF3", "space_group": "R-3c", "share_of_atoms": 0.333, "formation_energy_eV_per_atom": -1.534, "structure_is_from": "the Materials Project"}, {"formula": "IrF6", "space_group": "Pnma", "share_of_atoms": 0.292, "formation_energy_eV_per_atom": -1.634, "structure_is_from": "the Materials Project"}], "energy_above_that_mixture_meV_per_atom": -49}, "structure": {"cell": {"a": 8.355}, "sites": [["Ca", "4a", 0, 0, 0], ["Ir", "4b", 0.5, 0.5, 0.5], ["F", "24e", 0.2681, 0, 0]], "relaxed_in": "r²SCAN", "before_relaxation": {"source": "a calculated one from the Alexandria database", "space_group": "Fm-3m", "cell": {"a": 8.435}, "sites": [["Ca", "4a", 0, 0, 0], ["Ir", "4b", 0.5, 0.5, 0.5], ["F", "24e", 0.2676, 0, 0]]}}, "notes_on_the_results": {"notes": ["Through its 6 F, Ca shares corners with 6 Ir. Through its 6 F, Ir shares corners with 6 Ca.", "The crystal lies 14 meV per atom above another structure of this formula, one built by analogy with a form of CaRhF₆, in space group R-3. That structure has a formation energy of −2.643 eV per atom and 14.9 Å³ per atom, and is listed with 8 atoms in its primitive cell. On its own mesh of k-points, that structure's gap is 0.5 eV in r²SCAN (a full calculation may find another magnetic order, and a gap that differs by about 1 eV).", "The magnetic order is undecided, since the lowest states are too close to rank with confidence.", "The gap depends on the order: in r²SCAN and on the same k-points, another state, with opposed spins and no net moment, has a gap that is 0.08 eV wider.", "A distortion to a lower symmetry shifts atoms by up to 0.04 Å, which is averaged out in the structure that is given. Before that averaging, Ir has 6 F (4 at 1.92 and 2 at 1.97 Å).", "The band gap is direct, at X. Both edges of the gap belong to the minority spin. The conduction bands are as low at Γ, to within 0.01 eV.", "Without a U, the gap in r²SCAN of a compound with moments on an open d shell can be several times too narrow.", "In a run with spin–orbit coupling, the spin density nearly cancels within each atom and over the cell, but it doesn't vanish. The magnetic orders were compared without the coupling, which can change which is lowest.", "The two runs' gaps are 0.61 eV with the coupling and 0.39 eV without it, and the gap that is given adds that change to the ground state's own.", "With spin–orbit coupling, Ir's spin density can point many ways within each atom, and r²SCAN has no unique form for that. The run with it takes the locally collinear form, which follows the spin's direction at each point. The gap and Ir's spin can depend strongly on that choice, and on the code. The projected form, which is our DFT code's default and takes only the spin along one axis, tends to give narrower gaps, and the multicollinear form wider ones. None is known to be the most accurate. We haven't tested this form's energies or densities of states against another code."]}, "run_times": {"relaxation_and_ground_state": ["The learned potential PET-MAD, first guess at the structure, which DFT may not use (8 atoms): 11 s on 4 vCPUs (AMD EPYC).", "Our DFT code, r²SCAN single point, 7 runs (8 atoms, spin-polarised): from 6 s (5×5×5 k-mesh, light settings) to 20 s (9×9×9 k-mesh) on 4 vCPUs (AMD EPYC), summing to 75 s.", "Our DFT code, r²SCAN relaxation (8 atoms, 7×7×7 k-mesh, spin-polarised, 4 steps): 18 s on 16 vCPUs (AMD EPYC).", "Our DFT code, r²SCAN single point, 10 runs: from 6 s (8 atoms, 6×6×6 k-mesh, light settings) to 31 s (16 atoms, 150 k-points, spin-polarised) on 4 vCPUs (AMD EPYC), summing to 2.7 min.", "Our DFT code, r²SCAN single point, 2 runs (spin-polarised): 17 s (32 atoms, 64 k-points, light settings) and 18 s (16 atoms, 196 k-points) on 16 vCPUs.", "Our DFT code, r²SCAN relaxation (16 atoms, 64 k-points, spin-polarised, 5 steps): 9 s on 16 vCPUs (AMD EPYC).", "Our DFT code, r²SCAN relaxation (8 atoms, 5×5×5 k-mesh, spin-polarised, 6 steps): 19 s on 4 vCPUs (AMD EPYC).", "Our DFT code, r²SCAN single point with band energies (8 atoms, 7×7×7 k-mesh, bands at 95 k-points, spin-polarised): 12 s on 16 vCPUs (AMD EPYC).", "Our DFT code, r²SCAN single point with band energies, 2 runs (8 atoms, 7×7×7 k-mesh, spin-polarised): 12 s (bands at 21 k-points) and 28 s (bands at 19 k-points) on 4 vCPUs (AMD EPYC).", "Our DFT code, r²SCAN single point with band energies (8 atoms, 75 k-points, bands at 13 k-points, spin-polarised): 17 s on 4 vCPUs (Intel Xeon).", "Our DFT code, r²SCAN+SOC single point with band energies (8 atoms, 75 k-points, bands at 13 k-points, with a search for the band edges over many further k-points): 2.0 min on 4 vCPUs (Intel Xeon).", "Together these used 49 vCPU-minutes."]}}